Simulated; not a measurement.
{"formula": "Ba2SbTeSe5", "space_group": "Cmc2_1", "property": "surface energy and work function", "of": {"face": "(0 1 0)", "termination": "Se, with Te at 0.14 Å and Se at 1.97 Å beneath it as cut"}, "method": {"name": "r²SCAN+rVV10 on a slab", "program": "dft", "known_error": "In our r²SCAN tests, work functions were 0.2 eV too low on average and up to 0.7 (37 faces of 16 crystals), and five elements' mean surface energies within 21% of measurement; compounds' are untested."}, "notes": ["The surface stress is rough: in our test on one face of a metal, it went from 0.8 to 1.9 N/m with the mesh and the thickness.", "The cut isn't flat, but goes round some atoms.", "The cut breaks 9.5 Ba–Se (3.30 to 3.70 Å) and 3.2 Ba–Te (3.77 Å) bonds per nm², for the two new faces together.", "The slab is bare and stoichiometric. A learned potential (PET-OMat) chose its cut and starting positions, from which r²SCAN+rVV10 relaxed it. A reconstruction may have been missed, and no other thickness was tried.", "The values leave out spin–orbit coupling."], "caution": "Some of these results are doubtful; see the notes after them.", "values": {"surface_energy_J_per_m2": 0.37, "work_function_eV": 4.66, "tensile_surface_stress_averaged_over_directions_N_per_m": -0.1, "outer_atoms_move_out_from_slab_middle_A": {"Se": -0.29}}, "structure": {"cell": {"a": 5.017, "b": 17.904, "c": 12.528}, "sites": [["Ba", "4a", 0, 0.107, 0], ["Ba", "4a", 0, 0.134, 0.3628], ["Sb", "4a", 0, 0.4407, 0.2573], ["Te", "4a", 0, 0.2167, 0.6397], ["Se", "4a", 0, 0.031, 0.6917], ["Se", "4a", 0, 0.2913, 0.0524], ["Se", "4a", 0, 0.3186, 0.3624], ["Se", "4a", 0, 0.3571, 0.6794], ["Se", "4a", 0, 0.4819, 0.9299]], "relaxed_in": "r²SCAN+rVV10", "starting_structure": "a calculated one from the Alexandria database", "slab": {"atoms": 36, "thickness_A": 17.9, "surface_cell": {"a": 5.02, "b": 12.53, "gamma": 90.0}}}, "ground_state": {"method": "r²SCAN+rVV10", "program": "dft", "energy_above_hull_meV_per_atom": 54, "magnetic_order": "none"}, "notes_on_the_results": {"notes": ["Relaxing moves Se atoms by up to 1.3 Å, so the values are of a face that has rearranged, and may no longer end as it was cut.", "The atoms of so soft a crystal can stay where the learned potential left them, with forces under the limit, so the outer atoms' moves are unsure.", "The final run, on a finer mesh than the relaxation's, leaves forces of up to 0.19 eV/Å, so the moves are rough."]}, "run_times": {"this_property": ["The learned potential PET-OMat, first guess at the structure, which DFT may not use (18 atoms): 9 s on 4 vCPUs (Intel Xeon).", "The learned potential PET-OMat, screening and relaxations of candidate slabs, 3 runs (at most 112 atoms): from 75 s (1 face) to 9.8 min (14 faces) on 16 vCPUs (AMD EPYC), summing to 14 min.", "r²SCAN+rVV10 relaxation in a fixed cell, 4 runs (cell with vacuum): from 49 s (18 atoms, 32 k-points, 6 steps) to 4.1 min (90 atoms, 9 k-points, 10 steps) on 16 vCPUs (AMD EPYC), summing to 8.6 min.", "r²SCAN+rVV10 single point, 8 runs: from 64 s (18 atoms, 440 k-points) to 5.2 min (90 atoms, 20 k-points, cell with vacuum) on 16 vCPUs, summing to 16 min.", "Together these used 10 vCPU-hours.", "These runs were for 4 cuts of its faces together."]}}